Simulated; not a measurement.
{"formula": "La2ScAg2", "space_group": "P4/mbm", "property": "relaxed structure and formation energy", "method": {"name": "r²SCAN", "program": "dft", "known_error": "On alloys and other crystals with few anions or none in our tests, it missed measured formation enthalpies by 0.05 eV per atom and volumes by 1.5% on average. Its competing phases and elements may have used any of our builds. Put on one zero, their energies agreed within 0.13 meV per atom in nine of ten, but about one magnetic run in fifty ended in another state."}, "notes": ["The hull is built from a list of measured and predicted phases of these elements, in the same method. Most of those were relaxed by a learned potential and then loosely by DFT, which in a few left the potential's cell as it was.", "In our tests the cohesive energies of 22 transition metals missed by 0.4 eV per atom on average, and a compound carries its elements' errors in proportion.", "The states at the Fermi level are averaged over about 0.1 eV.", "The formation energy is relative to double hcp La, hcp Sc (ferromagnetic in r²SCAN, unlike the real metal; the moments lower that metal by about 40 meV per Sc atom) and fcc Ag.", "Our list of phases has no other structure of this formula, so none was compared."], "values": {"formation_energy_eV_per_atom": -0.157, "energy_above_hull_meV_per_atom": 63, "cohesive_energy_eV_per_atom": 3.68, "band_gap_eV": 0.0, "states_at_fermi_level_per_eV_per_atom": 1.16, "unenhanced_sommerfeld_coefficient_mJ_per_K2_per_mol_of_atoms": 2.73, "density_g_per_cm3": 6.43, "volume_Å3_per_atom": 27.81, "magnetic_order": "none", "dimensions_of_bonding": 3, "is_polar": false, "nearest_neighbours_Å": {"Ag–Ag": 2.91, "La–Ag": 3.08, "Sc–Ag": 3.31}, "neighbours": {"La": "6 Ag (2 at 3.08 and 4 at 3.24 Å), 4 Sc at 3.66 Å and 2 La at 3.99 Å", "Sc": "4 Ag at 3.31 Å, 8 La at 3.66 Å and 2 Sc at 3.99 Å", "Ag": "1 Ag at 2.91 Å, 6 La (2 at 3.08 and 4 at 3.24 Å) and 2 Sc at 3.31 Å"}, "lowest_mixture_of_other_formulas": [{"formula": "LaAg", "space_group": "Pnma", "share_of_atoms": 0.4, "formation_energy_eV_per_atom": -0.268, "structure_is_by_analogy": true}, {"formula": "La2Ag", "space_group": "Pnma", "share_of_atoms": 0.3, "formation_energy_eV_per_atom": -0.181, "structure_is_by_analogy": true}, {"formula": "Sc2Ag", "space_group": "Fd-3m", "share_of_atoms": 0.3, "formation_energy_eV_per_atom": -0.195, "structure_is_from": "Alexandria"}], "energy_above_that_mixture_meV_per_atom": 63}, "structure": {"cell": {"a": 8.348, "c": 3.991}, "sites": [["La", "4g", 0.1784, 0.6784, 0], ["Sc", "2b", 0, 0, 0.5], ["Ag", "4h", 0.3769, 0.8769, 0.5]], "relaxed_in": "r²SCAN", "before_relaxation": {"source": "a calculated one from the Alexandria database", "space_group": "P4/mbm", "cell": {"a": 8.346, "c": 4.015}, "sites": [["La", "4g", 0.178, 0.678, 0], ["Sc", "2b", 0, 0, 0.5], ["Ag", "4h", 0.3761, 0.8761, 0.5]]}}, "notes_on_the_results": {"notes": ["DFT reaches this structure both by itself and after a learned potential has taken the relaxation's first steps. No distortion of lower symmetry was looked for, except any that an order of spins or orbitals brings, so the crystal may be unstable against one.", "No lower state came from starting with parallel or opposed spins."]}, "run_times": {"relaxation_and_ground_state": ["The learned potential PET-MAD, first guess at the structure, which DFT may not use (10 atoms): 20 s on 4 vCPUs (AMD EPYC).", "r²SCAN single point, 14 runs: from 11 s (10 atoms, 108 k-points, light settings) to 71 s (20 atoms, 54 k-points, spin-polarised, light settings) on 4 vCPUs (AMD EPYC), summing to 7.2 min.", "r²SCAN single point, 3 runs (spin-polarised, light settings): from 10 s (10 atoms, 108 k-points) to 24 s (20 atoms, 80 k-points) on 16 vCPUs (AMD EPYC), summing to 51 s.", "r²SCAN relaxation, 2 runs (10 atoms, 160 k-points): 7 s (2 steps) and 20 s (10 steps) on 16 vCPUs (AMD EPYC).", "r²SCAN relaxation (10 atoms, 72 k-points, 3 steps): 14 s on 4 vCPUs (AMD EPYC).", "r²SCAN single point with band energies (10 atoms, 160 k-points, bands at 103 k-points): 12 s on 16 vCPUs (AMD EPYC).", "Together these used 55 vCPU-minutes."]}}